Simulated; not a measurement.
{"formula": "Sr2MnNpSe5", "space_group": "Cmc2_1", "property": "orbital make-up of the electronic states", "method": {"name": "r²SCAN+rVV10, with Löwdin's projections of the states", "program": "our DFT code", "known_error": "In our tests on 61 crystals, our DFT code and VASP agreed within 0.05 eV on a centre and 1 point on a share nine times in ten, but another choice of orbitals often changes a share by 10 to 60% of itself, and typically moves a centre by 0.1 eV, or by 0.3 for an early metal's d and 0.7 for a metal's p."}, "notes": ["Our DFT code projects the states on free atoms' orbitals, made orthogonal by Löwdin's method, and our own script averages over energy, so counts and shares are approximate.", "A shell's centre is the mean energy of the middle 80% of its filled states, over all its element's atoms, and its marks are the means around their 10% and 90% points. Its count includes its share of the bonds, so a formally empty shell has one too.", "Energies are from the valence-band top, and states are counted down to −12 eV, or −17 for Np 6d and Se 4p. A shell may have gaps between its marks, so its centre is a mean and needn't be a level. Weight in a distant band can pull a mark far out, and the centre too.", "In reality the 5f states of Np are much changed by spin–orbit coupling and by correlation, which are left out, so their figures are only a rough guide.", "The shares of the highest filled and the lowest empty state are means over any states that are degenerate with them. Those within 0.3 eV can differ, since a flatter band nearby can outweigh that state.", "The rest of the states lies in shells that aren't named, such as most elements' outer s, or in no orbital, as between the atoms. Most metals' empty p shells aren't projected on, so their neighbours' counts and shares take in part of that weight.", "The empty d shell of Sr is projected on for the shares, and not for the counts.", "The d shells of Sr and Np are wide enough to take in part of the neighbours' states, so their weight in the filled states can be too high.", "These states are calculated without spin–orbit coupling, which would split Se 4p.", "The remaining notes are on the crystal's structure and ground state.", "A partly filled 5f shell has several states in r²SCAN, and a calculation can end in one that is up to 0.1 eV per atom above the lowest, with another gap and another ranking of the magnetic orders.", "The ground state's moments on neptunium are the spins alone, without the orbital moments that spin–orbit coupling brings. The real moments on neptunium, and their order, may be quite different, or they may vanish.", "r²SCAN puts the filled 5f levels of neptunium too high and the empty ones too low, so the real gap may be much wider than r²SCAN's.", "r²SCAN+rVV10 can choose the wrong magnetic order, or give one to a crystal that really has none."], "structure": {"cell": {"a": 4.221, "b": 17.842, "c": 12.903}, "sites": [["Sr", "4a", 0, 0.1072, 0], ["Sr", "4a", 0, 0.1239, 0.3649], ["Mn", "4a", 0, 0.4475, 0.2435], ["Np", "4a", 0, 0.2076, 0.6626], ["Se", "4a", 0, 0.0516, 0.6376], ["Se", "4a", 0, 0.287, 0.014], ["Se", "4a", 0, 0.3093, 0.3128], ["Se", "4a", 0, 0.3625, 0.6793], ["Se", "4a", 0, 0.4962, 0.9153]], "relaxed_in": "r²SCAN+rVV10", "starting_structure": "a calculated one from the Alexandria database"}, "values": {"filled_shells": {"Mn 3d": {"electrons_per_atom": 5.3, "centre_eV": -3.05, "lower_mark_eV": -4.2, "upper_mark_eV": -1.2}, "Np 6d": {"electrons_per_atom": 2.3, "centre_eV": null, "lower_mark_eV": null, "upper_mark_eV": -1.8}, "Np 5f": {"electrons_per_atom": 4.0, "centre_eV": -1.28, "lower_mark_eV": -2.3, "upper_mark_eV": -0.7}, "Se 4p": {"electrons_per_atom": 4.9, "centre_eV": -2.47, "lower_mark_eV": -4.0, "upper_mark_eV": -1.1}}, "shares_within_0.3_eV_of_the_valence_band_top_percent": {"Se 4p": 60, "Mn 3d": 19, "Np 5f": 12, "Sr 4d": 3, "Np 6d": 3, "the rest": 4}, "shares_within_0.3_eV_of_the_conduction_band_bottom_percent": {"Np 5f": 78, "Se 4p": 13, "Np 6d": 3, "Sr 4d": 2, "Mn 3d": 1, "the rest": 3}, "shares_of_the_highest_filled_state_percent": {"Se 4p": 61, "Mn 3d": 21, "Np 5f": 11, "Sr 4d": 3, "Np 6d": 2, "the rest": 2}, "shares_of_the_lowest_empty_state_percent": {"Np 5f": 81, "Se 4p": 11, "Sr 4d": 3, "Mn 3d": 1, "the rest": 3}, "other_spins_edge_below_the_valence_band_top_eV": 0.94, "other_spins_edge_above_the_conduction_band_bottom_eV": 0.83, "top_and_bottom_have_opposite_spins": false}, "ground_state": {"method": "r²SCAN+rVV10", "program": "our DFT code", "energy_above_hull_meV_per_atom": 24, "magnetic_order": "ferromagnetic"}, "notes_on_the_results": {"notes": ["Part of Np 6d lies far down, among the s bands, which pull its lower mark down to −12.7 eV, and can pull its centre too, which comes out at −4.29 eV, so neither is given as a value."]}, "run_times": {"this_property": ["Our DFT code, r²SCAN+rVV10 single point with density of states, 2 runs (18 atoms, 147 k-points, 980-point k-mesh for the density of states, spin-polarised): 13 to 20 min each on 16 vCPUs (Intel Xeon).", "Of these, the runs added for the analysis of the shells (methods run: r²SCAN+rVV10) used 3.4 vCPU-hours.", "Of these, the runs added for the analysis of the band edges (methods run: r²SCAN+rVV10) used 5.3 vCPU-hours.", "A calculation may also rest on runs that weren't added for it."]}}